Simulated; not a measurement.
{"formula": "Fe3Ga", "space_group": "Fm-3m", "property": "the elastic constants, and the bulk, shear and Young's moduli, in a hybrid", "method": {"name": "small strains in a hybrid, starting from the crystal as relaxed in HSEsol", "program": "dft", "run_in": "HSEsol", "in_general": "The crystal is strained slightly along each independent direction, in the hybrid that relaxed it and its own magnetic order. Each cell's atoms are relaxed on a coarse k-mesh, and r²SCAN's change of stress on a fine one corrects for that, except in a magnetic or correlated insulator, or where a strain nearly closes r²SCAN's gap. The moduli are Hill's means at 0 K. The DFT code relaxes the crystal and each strained cell's atoms, and gives the stresses. Our own scripts combine them and fit the constants.", "caveats": ["Those differ slightly, which adds to the error of any difference between the runs, and can by itself fail a check.", "Fe–Ga crystals of this composition are usually body-centred cubic, and only partly ordered. This is their fully ordered form, in Fm-3m, with the same cubic axes."]}, "caution": "Some of these results are doubtful; see the notes after them.", "structure": {"cell": {"a": 5.835}, "sites": [["Fe", "4a", 0, 0, 0], ["Fe", "8c", 0.25, 0.25, 0.25], ["Ga", "4b", 0.5, 0.5, 0.5]], "relaxed_in": "HSEsol", "starting_structure": "a calculated one from the Materials Project"}, "values": {"bulk_modulus_in_GPa": null, "shear_modulus_in_GPa": null, "Young's_modulus_in_GPa": null}, "notes_on_the_results": {"notes": ["There are no reliable elastic constants in HSEsol. A strained cell lies 2.4 meV per atom lower than it would if its stress were linear in the strain, so the stresses give no reliable elastic constants. That can happen where a strain lets an open shell's orbitals or spins settle into another state, or where the crystal is near an instability.", "A linear fit to the stresses all the same gives, in GPa, C₁₁ = 22.1, C₁₂ = 223, C₄₄ = 33.4 (atoms relaxed under strains of about 2%). By those the crystal would be mechanically unstable. These numbers may be far off, and don't count as results."]}, "run_times": {"this_calculation": ["r²SCAN relaxation in a fixed cell for the elastic constants, 3 runs (4 atoms, 18×18×18 k-mesh, spin-polarised): from 17 s (1 step) to 2.1 min (3 steps) on 16 vCPUs, summing to 3.7 min.", "HSEsol relaxation in a fixed cell for the elastic constants, 3 runs (4 atoms, 432 k-points, spin-polarised): from 33 s (1 step) to 6.5 min (4 steps) on 16 vCPUs (AMD EPYC), summing to 11 min.", "r²SCAN single point for the elastic constants, 5 runs (4 atoms, spin-polarised): from 11 s (432 k-points) to 18 s (9×9×9 k-mesh) on 4 vCPUs (Intel Xeon), summing to 74 s.", "r²SCAN single point for the elastic constants (4 atoms, 18×18×18 k-mesh, spin-polarised): 56 s on 4 vCPUs (Intel Xeon).", "r²SCAN single point for the elastic constants, 2 runs (4 atoms, 18×18×18 k-mesh, spin-polarised): 32 to 41 s each on 16 vCPUs (AMD EPYC).", "HSEsol single point for the elastic constants, 2 runs (4 atoms, 9×9×9 k-mesh, spin-polarised): 1.9 to 5.4 min each on 16 vCPUs (AMD EPYC).", "Together these used 6.4 vCPU-hours."]}}